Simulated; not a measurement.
{"formula": "CsZnGaAs2", "space_group": "C2/m", "property": "effective masses", "method": {"name": "r²SCAN+rVV10 without spin–orbit coupling or phonons, as the bare bands' conductivity masses, averaged over each edge's carriers at 300 K", "program": "The DFT code and BoltzTraP2 26.3.1", "known_error": "In our tests against HSE06 with spin–orbit coupling, r²SCAN's mean masses were 8% off for the electrons of 12 semiconductors and 13% off for the holes of nine, which were mostly too light."}, "notes": ["A carrier's mass is the harmonic mean over directions.", "The distance to the next band is the least at one k-point, among the states within 0.1 eV of the edge.", "Coordinates of k are in the reciprocal axes of the conventional cell."], "caution": "The crystal's structure or ground state is in some doubt; see the notes after the results.", "structure": {"cell": {"a": 13.335, "b": 4.103, "c": 10.227, "beta": 98.3}, "sites": [["Cs", "4i", 0.1518, 0, 0.1574], ["Zn", "4i", 0.1775, 0, 0.5692], ["Ga", "4i", 0.4496, 0, 0.3309], ["As", "4i", 0.1169, 0, 0.7914], ["As", "4i", 0.3725, 0, 0.5587]], "relaxed_in": "r²SCAN+rVV10", "starting_structure": "a calculated one from the Alexandria database"}, "values": {"electron_mass_mₑ": 0.29, "electron_masses_by_direction_mₑ": {"along b": 0.15, "along a": 0.33, "normal to the ab plane": 1.7}, "electron_density_of_states_mass_mₑ": 0.66, "effective_density_of_conduction_states_at_300_K_per_cm3": 1.3e+19, "conduction_bottom_at": "near k = (0.73, 0, 0.25)", "distance_to_the_next_conduction_band_eV": 0.27, "hole_mass_mₑ": 0.59, "hole_masses_by_direction_mₑ": {"along b": 0.21, "at 4° from a": 3.9, "at 4° from the normal to the ab plane": 12}, "hole_density_of_states_mass_mₑ": 1.8, "effective_density_of_valence_states_at_300_K_per_cm3": 5.9e+19, "valence_top_at": "zone-boundary point k = (0, 0, 0.5)", "distance_to_the_next_valence_band_eV": 0.09}, "ground_state": {"method": "r²SCAN+rVV10", "program": "dft", "energy_above_hull_meV_per_atom": 54, "magnetic_order": "none"}, "notes_on_the_results": {"notes": ["The remaining notes are on the crystal's structure and ground state.", "The crystal lies 54 meV per atom above another structure of this formula, one from our own calculations in space group P2_1/c.", "At its size, the gap in r²SCAN+rVV10 is typically 20 to 40% too narrow, by our tests, and can be under half the real one."]}, "run_times": {"this_property": ["r²SCAN+rVV10 single point with band energies, 6 runs (10 atoms, 96 k-points): from 12 s (bands at 56 k-points) to 32 s (bands at 259 k-points) on 16 vCPUs (Intel Xeon), summing to 2.2 min.", "r²SCAN+rVV10 single point with band energies (10 atoms, 96 k-points, bands at 1 k-point): 15 s on 4 vCPUs (Intel Xeon).", "BoltzTraP2, band interpolation and Boltzmann transport (10 atoms, 4 bands, 722 irreducible k-points): 19 s on 4 vCPUs (Intel Xeon).", "Together these used 37 vCPU-minutes."]}}